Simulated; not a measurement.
{"formula": "PdH", "space_group": "Fm-3m", "property": "relaxed structure and ground state", "method": {"name": "LAK", "program": "VASP 6.6.1", "in_general": "The crystal is relaxed with density functional theory in VASP, a plane-wave PAW code, using LAK, a meta-GGA functional, with spin. DFT starts from a learned potential's guess (PET-MAD or PET-OMat) where that lies near the starting structure, and from the starting structure too where the guess goes far. A few collinear magnetic orders are tried wherever a moment survives, and the relaxation keeps the starting symmetry unless such an order lowers it. All this is at 0 K, for perfectly ordered crystals, without zero-point energy, spin–orbit coupling, a Hubbard U or long-range dispersion forces. VASP gives the energies, forces and stresses, and our own optimiser moves the atoms and the cell, with the stress corrected for the finite cutoff."}, "structure": {"cell": {"a": 4.188}, "sites": [["Pd", "4a", 0, 0, 0], ["H", "4b", 0.5, 0.5, 0.5]], "relaxed_in": "LAK", "starting_structure": "a measured one from the Crystallography Open Database", "before_relaxation": {"space_group": "Fm-3m", "cell": {"a": 4.085}, "sites": [["Pd", "4a", 0, 0, 0], ["H", "4b", 0.5, 0.5, 0.5]]}}, "values": {"volume_Å3_per_atom": 9.18, "density_g_per_cm3": 9.72, "formation_energy_eV_per_atom": -0.043, "band_gap_eV": 0.0, "magnetic_order": "none"}, "measured": ["Measured at an unlisted temperature: a = 4.085 Å (Schirber and Morosin, Physical Review B 12, 117, 1975; COD 1539199). The relaxed volume is 7.8% larger."], "notes_on_the_results": {"notes": ["Relaxed PdH: space group Fm-3m, 2 atoms in the primitive cell, 9.18 Å³ per atom, 9.72 g/cm³", "Neighbours: Pd has 6 H at 2.09 Å and 12 Pd at 2.96 Å [PdH₆ octahedron]. H has 6 Pd at 2.09 Å.", "Formation energy: −0.043 eV per atom, from fcc Pd (space group Fm-3m, ferromagnetic in LAK, unlike the real metal) and H₂ molecules.", "Magnetism: no moments. No lower state came from starting with parallel spins.", "Band gap (LAK): none, so it is a metal. The density of states at the Fermi level, averaged over about 0.1 eV, is 0.24 per eV per atom."]}, "run_times": {"this_calculation": ["VASP, LAK single point, 3 runs (2 atoms, light settings): from 14 s (13×13×13 k-mesh) to 23 s (13×13×13 k-mesh, spin-polarised) on 4 vCPUs (AMD EPYC), summing to 54 s.", "The learned potential PET-OMat, finite-difference Hessian to precondition DFT's relaxation, 2 runs (2 atoms): 9 s each on 4 vCPUs (Intel Xeon).", "VASP, LAK relaxation, 2 runs (2 atoms): 86 s (18×18×18 k-mesh, 3 steps) and 89 s (14×14×14 k-mesh, 4 steps) on 4 vCPUs.", "VASP, LAK single point with band energies (2 atoms, 13×13×13 k-mesh, bands at 199 k-points): 47 s on 4 vCPUs (AMD EPYC).", "Together these used 20 vCPU-minutes."]}}